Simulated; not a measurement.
{"formula": "C2H5ClZn", "space_group": "Pbca", "property": "band gap under pressure", "method": {"name": "r²SCAN+rVV10, from cells of slightly less and more volume with the shape and atoms relaxed, at 0 K", "program": "dft", "known_error": "In our tests of r²SCAN on nine mostly stiff crystals without moments, the gap's dE/d ln V was on average 1.0 eV from the measured one and its dE/dP 7 meV per GPa, though a soft crystal's error per GPa can be many times that."}, "notes": ["Its molecules, chains or layers are only weakly bound to one another, so the modulus, and any slope per GPa, is rough.", "The remaining notes are on the crystal's structure and ground state.", "The gap in r²SCAN+rVV10 is typically 20 to 30% too narrow, by our tests."], "caution": "Some of these results are doubtful; see the notes after them.", "structure": {"cell": {"a": 5.883, "b": 21.255, "c": 6.166}, "sites": [["Zn", "8c", 0.183, 0.1899, 0.0163], ["C", "8c", 0.1102, 0.1036, 0.9398], ["C", "8c", 0.248, 0.5556, 0.0642], ["H", "8c", 0.071, 0.5977, 0.5261], ["H", "8c", 0.0685, 0.5583, 0.0201], ["H", "8c", 0.1311, 0.0977, 0.7649], ["H", "8c", 0.1962, 0.0074, 0.0316], ["H", "8c", 0.2407, 0.0625, 0.2394], ["Cl", "8c", 0.1019, 0.2071, 0.4211]], "relaxed_in": "r²SCAN+rVV10", "starting_structure": "a measured one from the Crystallography Open Database"}, "values": {"gap_slope_with_pressure_meV_per_GPa": 40.5, "gap_slope_with_log_volume_eV": -0.51, "least_direct_gap_slope_with_log_volume_eV": -1.35, "hydrostatic_bulk_modulus_GPa": 12.5}, "ground_state": {"method": "r²SCAN+rVV10", "program": "dft", "energy_above_hull_meV_per_atom": 103, "band_gap_eV": 3.98, "magnetic_order": "none"}, "notes_on_the_results": {"notes": ["With 2% less and more volume (steps of 0.02 in ln V), and the shape and atoms relaxed, the pressure changes by +0.27 and −0.23 GPa, which is a bulk modulus of 12.5 GPa. Each 1% of volume changes a by 0.17%, b by 0.38% and c by 0.46%.", "The r²SCAN+rVV10 gap changes by +10 meV when squeezed and by −10 meV when stretched, so dE/d ln V is −0.51 eV and dE/dP is 40.5 meV per GPa.", "The least direct gap changes by +28 meV when squeezed and by −26 meV when stretched, so its dE/d ln V is −1.35 eV and its dE/dP is 107.8 meV per GPa.", "Its elastic constants didn't settle whether the structure is mechanically stable, and these results are for it with its symmetry kept.", "A slope of under 1 eV in the volume is within the method's error, so even its sign is unsure.", "The remaining notes are on the crystal's structure and ground state.", "Its volume ends 7% smaller than in the measured structure from which it began. The calculation leaves out thermal and zero-point expansion."]}, "run_times": {"this_property": ["r²SCAN+rVV10 relaxation in a fixed cell, 8 runs (72 atoms, 50 k-points): from 16 s (1 step) to 63 s (7 steps) on 16 vCPUs (AMD EPYC), summing to 4.8 min.", "r²SCAN+rVV10 single point with band energies, 3 runs (72 atoms): from 17 s (12 k-points, bands at 33 k-points) to 27 s (16 k-points, bands at 33 k-points) on 16 vCPUs, summing to 63 s.", "Together these used 94 vCPU-minutes."]}}